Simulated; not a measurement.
{"formula": "Tl2UZrO6", "space_group": "Fm-3m", "property": "spin–orbit splittings at the band edges", "method": {"name": "r²SCAN with spin–orbit coupling", "program": "dft", "known_error": "In our tests on 11 semiconductors with no atom heavier than tellurium, r²SCAN's split-off energies were typically 5% under the measured ones (in Carrier and Wei, arXiv:cond-mat/0403409), while its gaps are usually too narrow, and its spin splittings have had only one test against measurement (Sakano et al., arXiv:1205.3005)."}, "notes": ["The bands, and so the gap, were made self-consistent with spin–orbit coupling, with no atom moved.", "The crystal has an inversion, which with time reversal keeps every level twofold, so no band's spins are split.", "The remaining notes are on the crystal's structure and ground state.", "Where empty 5f levels set the gap, that in r²SCAN can be far narrower than a hybrid functional's, and we haven't tested it against measurement.", "With spin–orbit coupling a gap in r²SCAN is usually too narrow, so it needn't be nearer the real one than the gap without."], "values": {"r²SCAN_gap_without_the_coupling_eV": 0.93, "r²SCAN_gap_with_the_coupling_eV": 0.8, "valence_top_at": "X", "conduction_bottom_at": "X", "valence_spin_splitting_meV": 0, "valence_spin_splitting_coefficient_α_eV_Å": 0, "conduction_spin_splitting_meV": 0, "conduction_spin_splitting_coefficient_α_eV_Å": 0}, "structure": {"cell": {"a": 8.452}, "sites": [["Tl", "8c", 0.25, 0.25, 0.25], ["U", "4a", 0, 0, 0], ["Zr", "4b", 0.5, 0.5, 0.5], ["O", "24e", 0.2488, 0, 0]], "relaxed_in": "r²SCAN", "starting_structure": "a calculated one from the Alexandria database"}, "ground_state": {"method": "r²SCAN", "program": "dft", "energy_above_hull_meV_per_atom": 51, "magnetic_order": "none"}, "notes_on_the_results": {"notes": ["Without the coupling, neither edge is a threefold level that lies clear of the other bands, so no split-off energy is given."]}, "run_times": {"this_property": ["r²SCAN+SOC single point with band energies (10 atoms, 4×4×4 k-mesh, with a search for the band edges over many further k-points): 8 s on 16 vCPUs (Intel Xeon)."]}}